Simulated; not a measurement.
{"formula": "Y2Ir7", "space_group": "R-3m", "property": "optical response and colour of a metal", "method": {"name": "r²SCAN", "program": "dft", "known_error": "In our tests on 21 metals, its reflectance near 633 nm missed the measured one by 4 percentage points in the median, but by 19 to 28 in copper, TiN and AuAl₂, and in an earlier test by 38 in VN."}, "notes": ["The spectrum is that of independent particles, without local fields or spin–orbit coupling. The free electrons' damping isn't calculated, but taken as 0.1 eV. The transitions between bands are smeared by 0.1 eV, and their lifetimes, which would smooth peaks and dips, are left out.", "A reflectance is a flat surface's at normal incidence, and the colour is that of its mirror reflection in daylight. They and ε are means over polarisations. The film is free-standing and has that mean ε, and the sunlight is AM1.5G. The sphere is far smaller than the wavelength, and a value for a range is a mean over photon energy.", "The lowest plasmon is taken as the first energy at which ε₁ rises through zero with an ε₂ under 2, or under 5 if that zero is sharp. The strongest peak of energy loss can lie far higher. Over 8 eV ε₁ often grazes zero, so the plasmon can be many eV wide, and another zero could have counted. Its energy hasn't been tested against measurement."], "values": {"unscreened_plasma_energy_of_free_electrons_eV": 3.05, "least_unscreened_plasma_energy_over_polarisations_eV": 2.53, "polarisation_of_plasmon_and_onset": "across c", "lowest_plasmon_eV": 15.12, "interband_onset_eV": null, "reflectance_percent": {"450 nm": 58, "550 nm": 65, "633 nm": 66, "650 nm": 66}, "permittivity_at_633_nm": {"ε1": -9.9, "ε2": 32}, "interband_ε2": {"0.5 eV": 143, "0.75 eV": 73, "1 eV": 57, "1.25 eV": 47, "1.5 eV": 41, "2 eV": 31, "3 eV": 17, "5 eV": 8.6}, "plasmonic_quality_−ε1/ε2_at_633_nm": 0.31, "colour_CIELAB": {"L*": 84, "a*": 0, "b*": 6, "C*": 6}, "sunlight_absorbed_by_an_opaque_piece_percent": 33, "daylight_through_a_10_nm_film_percent": 16, "width_of_hyperbolic_range_eV": 0.0, "absorption_of_a_small_sphere_in_water_um2_per_um3": {"400 to 700 nm": 12, "700 to 1350 nm": 3.4}, "mean_interband_ε2_from_800_to_2500_nm": 65}, "structure": {"cell": {"a": 5.265, "c": 39.181}, "sites": [["Y", "6c", 0, 0, 0.3529], ["Y", "6c", 0, 0, 0.4509], ["Ir", "3a", 0, 0, 0], ["Ir", "6c", 0, 0, 0.1108], ["Ir", "6c", 0, 0, 0.2224], ["Ir", "9d", 0.5, 0, 0.5], ["Ir", "18h", 0.1666, 0.8334, 0.7232]], "relaxed_in": "r²SCAN", "starting_structure": "a guess, made by putting other elements into another crystal's structure, and relaxing or resizing it with learned potentials"}, "ground_state": {"method": "r²SCAN", "program": "dft", "energy_above_hull_meV_per_atom": 36, "magnetic_order": "none"}, "notes_on_the_results": {"notes": ["The free electrons' plasma energy is 3.05 eV (3.3 across c and 2.5 along c). The plasmon is given for light polarised across c, where the crystal conducts best. That polarisation's ε₁ first rises through zero at 10.54 eV, but with an ε₂ of 2.5 that is too damped to count as a plasmon. With such a loss a zero counts only if its width is under a fifth of its energy, and this one's width is 3.33 eV. The lowest zero that is sharp, or has little loss, is the plasmon at 15.12 eV.", "For light polarised across c, the ε₂ of the transitions between bands is already over 1 at 0.3 eV, the lowest energy that is looked at, so no onset is given. A clear window, in which it stays under 1 just above the plasmon, is looked for only where the plasmon lies under 5 eV.", "At 633 nm, by axis, ε is −4.7 + 30i across c and −20 + 35i along c. Depending on the polarisation, it reflects 63% across c and 73% along c, a contrast of 11 points by the unrounded values.", "The absorption of a small sphere of it in water has no strong, clear peak between 0.5 and 5 eV, but rises to 62 μm² per μm³ by 5 eV. The sphere's plasmon needs ε₁ near −3.5 and a small ε₂."]}, "run_times": {"this_property": ["r²SCAN single point with independent-particle optics (18 atoms, 242 k-points, 121-point k-mesh for the optics, 326 bands, k·p interpolation between the k-points): 82 s on 16 vCPUs (Intel Xeon)."]}}